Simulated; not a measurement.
{"formula": "ZrHg", "space_group": "P4/mmm", "property": "altermagnetism and spin splitting", "method": {"name": "r²SCAN", "program": "dft", "known_error": "Its classing of a given order agreed with a second analysis for all 137 antiferromagnets in our tests, so it is as sure as the calculated order and structure."}, "notes": ["The values leave out spin–orbit coupling.", "The remaining notes are on the crystal's structure and ground state.", "r²SCAN can give a metal moments that are too large, or that the real one lacks, and can choose the wrong order."], "caution": "The crystal's structure or ground state is in some doubt; see the notes after the results.", "values": {"is_altermagnet": false, "largest_spin_moment_within_a_sphere_μB": 0.5}, "structure": {"cell": {"a": 3.18, "c": 4.223}, "sites": [["Zr", "1a", 0, 0, 0], ["Hg", "1d", 0.5, 0.5, 0.5]], "relaxed_in": "r²SCAN", "starting_structure": "a measured one from the Crystallography Open Database"}, "ground_state": {"method": "r²SCAN", "program": "dft", "energy_above_hull_meV_per_atom": 0, "magnetic_order": "antiferromagnetic", "kind_of_order_is_decided_in_this_method": false}, "notes_on_the_results": {"notes": ["In the calculated order, spins are opposed in 1/4 of the Zr–Zr pairs at 3.18 Å and in none at 4.22 Å. The real crystal's pattern can be another.", "It isn't an altermagnet, since a translation takes one spin's atoms to the other's, which makes the two spins' bands the same at every k-point. None of the orders that were searched is one.", "The remaining notes are on the crystal's structure and ground state.", "Learned potentials relaxed some other structures of this formula and put them higher, and DFT didn't calculate them, so one may still be lower.", "The magnetic order is undecided, since the lowest states are too close to rank with confidence.", "In its magnetic order, a distortion strains the crystal by up to 1.3% and shifts atoms by up to 0.02 Å, which is averaged out in the structure that is given."]}}